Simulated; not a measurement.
{"formula": "YMgInSe3", "space_group": "Cmcm", "property": "effective masses", "method": {"name": "r²SCAN+rVV10 without spin–orbit coupling or phonons, as the bare bands' conductivity masses, averaged over each edge's carriers at 300 K", "program": "The DFT code and BoltzTraP2 26.3.1", "known_error": "In our tests against HSE06 with spin–orbit coupling, r²SCAN's mean masses were 8% off for the electrons of 12 semiconductors and 13% off for the holes of nine, which were mostly too light."}, "notes": ["A carrier's mass is the harmonic mean over directions.", "The distance to the next band is the least at one k-point, among the states within 0.1 eV of the edge.", "Spin–orbit coupling on its heavy atoms can change the masses markedly.", "Coordinates of k are in the reciprocal axes of the conventional cell.", "The remaining notes are on the crystal's structure and ground state.", "The gap in r²SCAN+rVV10 is typically 20 to 30% too narrow, by our tests."], "structure": {"cell": {"a": 4.174, "b": 14.069, "c": 11.097}, "sites": [["Y", "4a", 0, 0, 0], ["Mg", "4c", 0, 0.4522, 0.25], ["In", "4c", 0, 0.7398, 0.25], ["Se", "4c", 0, 0.063, 0.25], ["Se", "8f", 0, 0.3659, 0.0519]], "relaxed_in": "r²SCAN+rVV10", "starting_structure": "a calculated one from the Open Quantum Materials Database"}, "values": {"electron_mass_mₑ": 0.59, "electron_masses_by_direction_mₑ": {"along b": 0.52, "along a": 0.59, "along c": 0.68}, "electron_density_of_states_mass_mₑ": 1.7, "effective_density_of_conduction_states_at_300_K_per_cm3": 5.4e+19, "conduction_bottom_at": "zone-boundary point k = (0.5, 0.5, 0.5)", "distance_to_the_next_conduction_band_eV": 0.0, "hole_mass_mₑ": 0.88, "hole_masses_by_direction_mₑ": {"along a": 0.65, "along c": 0.86, "along b": 1.4}, "hole_density_of_states_mass_mₑ": 1.2, "effective_density_of_valence_states_at_300_K_per_cm3": 3.3e+19, "valence_top_at": "Γ", "distance_to_the_next_valence_band_eV": 0.35}, "ground_state": {"method": "r²SCAN+rVV10", "program": "dft", "energy_above_hull_meV_per_atom": 111, "magnetic_order": "none"}, "notes_on_the_results": {"notes": ["Two bands meet at the conduction bottom, to within 5 meV."]}, "run_times": {"this_property": ["r²SCAN+rVV10 single point with band energies, 6 runs (12 atoms, 40 k-points): from 7 s (bands at 42 k-points) to 26 s (bands at 212 k-points) on 16 vCPUs (AMD EPYC), summing to 1.7 min.", "r²SCAN+rVV10 single point with band energies (12 atoms, 40 k-points, bands at 1 k-point): 11 s on 4 vCPUs (AMD EPYC).", "BoltzTraP2, band interpolation and Boltzmann transport (12 atoms, 6 bands, 731 irreducible k-points): 17 s on 4 vCPUs (AMD EPYC).", "Together these used 29 vCPU-minutes."]}}